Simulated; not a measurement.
{"formula": "C8H6N2S6", "space_group": "P2_1/c", "property": "effective masses", "method": {"name": "r²SCAN+rVV10 without spin–orbit coupling or phonons, as the bare bands' conductivity masses, averaged over each edge's carriers at 300 K", "program": "The DFT code and BoltzTraP2 26.3.1", "known_error": "We have no test on crystals of molecules, whose masses depend strongly on the functional, and whose real carriers often hop as small polarons."}, "notes": ["A carrier's mass is the harmonic mean over directions.", "The distance to the next band is the least at one k-point, among the states within 0.1 eV of the edge.", "Coordinates of k are in the reciprocal axes of the conventional cell."], "caution": "Some of these results are doubtful; see the notes after them.", "values": {"electron_mass_mₑ": 0.87, "electron_masses_by_direction_mₑ": {"at 2° from c": 0.45, "along b": 1.0, "at 2° from the normal to the bc plane": 4.2}, "electron_density_of_states_mass_mₑ": 1.2, "effective_density_of_conduction_states_at_300_K_per_cm3": 3.2e+19, "conduction_bottom_at": "Γ", "distance_to_the_next_conduction_band_eV": 0.34, "hole_mass_mₑ": 1.4, "hole_masses_by_direction_mₑ": {"at 2° from the normal to the ab plane": 0.99, "along b": 1.1, "at 2° from a": 5.6}, "hole_density_of_states_mass_mₑ": 1.9, "effective_density_of_valence_states_at_300_K_per_cm3": 6.6e+19, "valence_top_at": "zone-boundary point k = (0.5, 0, 0)", "distance_to_the_next_valence_band_eV": 0.08}, "structure": {"cell": {"a": 3.989, "b": 9.927, "c": 14.789, "beta": 95.4}, "sites": [["C", "4e", 0.0181, 0.1851, 0.4629], ["C", "4e", 0.0478, 0.0398, 0.4653], ["C", "4e", 0.1404, 0.1183, 0.8698], ["C", "4e", 0.2609, 0.1455, 0.3285], ["H", "4e", 0.1175, 0.5804, 0.6367], ["H", "4e", 0.2571, 0.1002, 0.8075], ["H", "4e", 0.2801, 0.0682, 0.9272], ["N", "4e", 0.1402, 0.2375, 0.3864], ["S", "4e", 0.1388, 0.7218, 0.4587], ["S", "4e", 0.2195, 0.5194, 0.8691], ["S", "4e", 0.4268, 0.1767, 0.2332]], "relaxed_in": "r²SCAN+rVV10", "starting_structure": "a measured one from the Crystallography Open Database"}, "ground_state": {"method": "r²SCAN+rVV10", "program": "dft", "energy_above_hull_meV_per_atom": 220, "magnetic_order": "none"}, "notes_on_the_results": {"notes": ["The gap of these bands, 0.61 eV, is well under HSE06's with spin–orbit coupling, 1.05, so their edges may be other states than the real ones, or have other shapes.", "The remaining notes are on the crystal's structure and ground state.", "In our tests on crystals of molecules, so narrow a gap in r²SCAN+rVV10 was typically 25 to 40% narrower than HSE06's, which may itself be too narrow."]}, "run_times": {"this_property": ["r²SCAN+rVV10 single point with band energies, 6 runs (44 atoms, 48 k-points): from 14 s (bands at 36 k-points) to 51 s (bands at 320 k-points) on 16 vCPUs (AMD EPYC), summing to 3.5 min.", "BoltzTraP2, band interpolation and Boltzmann transport (44 atoms, 6 bands, 559 irreducible k-points): 14 s on 4 vCPUs (AMD EPYC).", "Together these used 58 vCPU-minutes."]}}